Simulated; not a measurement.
{"formula": "AgSbO3", "space_group": "Fd-3m", "property": "core-level binding energy in X-ray photoemission", "of": {"line": "Sb 3d5/2"}, "method": {"name": "HSE06 without the valence electrons' spin–orbit coupling, with a core electron taken out of one atom in a supercell of 80 atoms, and the valence electrons relaxed (ΔSCF)", "program": "dft", "known_error": "In our tests without moments, this calculation in HSE06 put 15 measured lines of elements past Ti too low by 0.4 to 2.8 eV, so only differences between one element's crystals should be set against measurements."}, "notes": ["The hole leaves the supercell charged. The DFT code adds 0.47 eV for its periodic images, with the electrons' permittivity of 4.2 that it gives in r²SCAN.", "Counted from the valence band's top, an energy tells as much of that top as of the atom's charge, and a spectrum that is counted from the Fermi level would lie higher.", "The energies are the calculation's own, with no measured line to set their scale. In the supercell, the DFT code's search for a lower state of the electrons was off. Satellites, vibrations and surfaces are left out.", "The remaining notes are on the crystal's structure and ground state.", "r²SCAN puts Cu's and Ag's filled d levels too high, so such a compound's gap is typically 0.8 to 1.5 eV too narrow, and can close.", "With spin–orbit coupling a gap in r²SCAN is usually too narrow, so it needn't be nearer the real one than the gap without."], "structure": {"origin_choice": 2, "cell": {"a": 10.285}, "sites": [["Ag", "16c", 0, 0, 0], ["Sb", "16d", 0.5, 0.5, 0.5], ["O", "48f", 0.4257, 0.125, 0.125]], "relaxed_in": "r²SCAN", "starting_structure": "a measured one from the Crystallography Open Database"}, "values": {"binding_energy_from_the_valence_band_top_eV": 525.3, "counted_from": "the valence band's top"}, "ground_state": {"method": "r²SCAN", "program": "dft", "energy_above_hull_meV_per_atom": 0, "magnetic_order": "none"}, "notes_on_the_results": {"notes": ["The same calculation in plain r²SCAN gives 528.73 eV. Part of that difference is the core's own, and alike in all of the element's crystals."]}, "run_times": {"this_property": ["HSE06 single point (20 atoms, 32 k-points): 31 s on 16 vCPUs (AMD EPYC).", "r²SCAN DFPT permittivity and Born charges with their ground state (20 atoms, 5×5×5 k-mesh, 6×6×6 k-mesh for the field's response in a reduced basis): 2.2 min on 16 vCPUs (AMD EPYC).", "pydefect, image-charge correction: 2 s on 4 vCPUs (AMD EPYC).", "HSE06 ΔSCF core-level binding energy from a ground state and a spin-polarised core-hole run (80 atoms, 2×2×2 k-mesh): 25 min on 32 vCPUs (AMD EPYC).", "r²SCAN single point (20 atoms, 32 k-points): 5 s on 4 vCPUs (Intel Xeon).", "r²SCAN ΔSCF core-level binding energy from a ground state and a spin-polarised core-hole run (80 atoms, 2×2×2 k-mesh): 54 s on 16 vCPUs (AMD EPYC).", "Together these used 14 vCPU-hours."]}}